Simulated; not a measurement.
{"formula": "CuMgAs2O7", "space_group": "P2_1/c", "property": "Bader charges", "method": {"name": "r²SCAN+U (U = 3 eV on Cu), with Bader's analysis of the density", "program": "our DFT code", "known_error": "In our tests on over 100 crystals, our DFT code's and VASP's mean charges of an element differed by 0.01 e in the median, and by about 0.3 e at most, in perchlorates, where our DFT code's match a calculation with all the electrons."}, "notes": ["Sites are numbered by element in the order of the structure's list, and are given only where an element's atoms differ by 0.05 e or more.", "A Bader charge is not an oxidation state: in a salt it's usually smaller, and in an alloy it also counts how the atoms share the space.", "Our own script averages the atoms' charges, and gives any maximum of the density on a bond between two like atoms of a non-metal or metalloid to those atoms.", "The remaining notes are on the crystal's structure and ground state.", "In our tests on ten oxides and oxychlorides of divalent Cu, the gap in r²SCAN with a U missed measured ones by 0.4 eV on average, and was from 1.0 too narrow to 0.4 too wide.", "r²SCAN+U can choose the wrong magnetic order, or give one to a crystal that really has none."], "structure": {"cell": {"a": 7.111, "b": 8.433, "c": 9.57, "beta": 113.23}, "sites": [["Cu", "4e", 0.2039, 0.0624, 0.3346], ["Mg", "4e", 0.2642, 0.0685, 0.8907], ["As", "4e", 0.0362, 0.7242, 0.9668], ["As", "4e", 0.4535, 0.7325, 0.2661], ["O", "4e", 0.0099, 0.0775, 0.6619], ["O", "4e", 0.0665, 0.6012, 0.3995], ["O", "4e", 0.1339, 0.2346, 0.4513], ["O", "4e", 0.2636, 0.6529, 0.1028], ["O", "4e", 0.3483, 0.2431, 0.2887], ["O", "4e", 0.3931, 0.592, 0.8119], ["O", "4e", 0.4861, 0.5923, 0.3963]], "relaxed_in": "r²SCAN+U (U = 3 eV on Cu)", "starting_structure": "a calculated one from the Materials Project"}, "values": {"mean_charges_e": {"Cu": 1.33, "Mg": 1.79, "As": 2.88, "O": -1.27}, "charges_of_unlike_sites_e": {"O1": -1.24, "O2": -1.29, "O3": -1.27, "O4": -1.24, "O5": -1.27, "O6": -1.22, "O7": -1.34}, "mean_basin_volumes_Å3": {"Cu": 10.3, "Mg": 4.9, "As": 7.4, "O": 14.5}}, "ground_state": {"method": "r²SCAN+U", "program": "our DFT code", "energy_above_hull_meV_per_atom": 2, "magnetic_order": "antiferromagnetic"}, "run_times": {"this_property": ["Our DFT code, r²SCAN+U single point with Bader charges (44 atoms, 72 k-points, spin-polarised): 3.3 min on 16 vCPUs (AMD EPYC)."]}}